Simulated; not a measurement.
{"formula": "Ti2MnRh", "space_group": "P4/mmm", "property": "optical response and colour of a metal", "method": {"name": "r²SCAN", "program": "dft", "known_error": "In our tests on 21 metals, its reflectance near 633 nm missed the measured one by 4 percentage points in the median, but by 19 to 28 in copper, TiN and AuAl₂, and in an earlier test by 38 in VN."}, "notes": ["The spectrum is that of independent particles, without local fields or spin–orbit coupling. The free electrons' damping isn't calculated, but taken as 0.1 eV. The transitions between bands are smeared by 0.1 eV, and their lifetimes, which would smooth peaks and dips, are left out.", "A reflectance is a flat surface's at normal incidence, and the colour is that of its mirror reflection in daylight. They and ε are means over polarisations. The film is free-standing and has that mean ε, and the sunlight is AM1.5G. The sphere is far smaller than the wavelength, and a value for a range is a mean over photon energy. The dip is the lowest clear local minimum from 390 to 750 nm, and its place is only rough.", "The lowest plasmon is taken as the first energy at which ε₁ rises through zero with an ε₂ under 2, or under 5 if that zero is sharp. The strongest peak of energy loss can lie far higher. Over 8 eV ε₁ often grazes zero, so the plasmon can be many eV wide, and another zero could have counted. Its energy hasn't been tested against measurement."], "caution": "The crystal's structure or ground state is in some doubt; see the notes after the results.", "values": {"unscreened_plasma_energy_of_free_electrons_eV": 2.8, "least_unscreened_plasma_energy_over_polarisations_eV": 2.47, "polarisation_of_plasmon_and_onset": "across c", "lowest_plasmon_eV": 10.38, "interband_onset_eV": null, "reflectance_percent": {"450 nm": 58, "550 nm": 57, "633 nm": 55, "650 nm": 55}, "permittivity_at_633_nm": {"ε1": 11, "ε2": 28}, "dip_in_reflectance": {"wavelength_nm": 630, "reflectance_percent": 55}, "interband_ε2": {"0.5 eV": 80, "0.75 eV": 50, "1 eV": 35, "1.25 eV": 34, "1.5 eV": 32, "2 eV": 28, "3 eV": 25, "5 eV": 12}, "colour_CIELAB": {"L*": 80, "a*": -2, "b*": -1, "C*": 2}, "sunlight_absorbed_by_an_opaque_piece_percent": 42, "daylight_through_a_10_nm_film_percent": 14, "width_of_hyperbolic_range_eV": 0.0, "absorption_of_a_small_sphere_in_water_um2_per_um3": {"400 to 700 nm": 8.4, "700 to 1350 nm": 3.6}, "mean_interband_ε2_from_800_to_2500_nm": 43}, "structure": {"cell": {"a": 3.01, "c": 6.075}, "sites": [["Ti", "2g", 0, 0, 0.2345], ["Mn", "1c", 0.5, 0.5, 0], ["Rh", "1d", 0.5, 0.5, 0.5]], "relaxed_in": "r²SCAN", "starting_structure": "a calculated one from the Open Quantum Materials Database"}, "ground_state": {"method": "r²SCAN", "program": "dft", "energy_above_hull_meV_per_atom": 0, "magnetic_order": "none"}, "notes_on_the_results": {"notes": ["The free electrons' plasma energy is 2.80 eV (3.0 across c and 2.5 along c). The plasmon is given for light polarised across c, where the crystal conducts best. That polarisation's ε₁ first rises through zero at 0.37 eV, but with an ε₂ of 101 that is too damped to count as a plasmon. The lowest zero that is sharp, or has little loss, is the plasmon at 10.38 eV.", "For light polarised across c, the ε₂ of the transitions between bands is already over 1 at 0.3 eV, the lowest energy that is looked at, so no onset is given. A clear window, in which it stays under 1 just above the plasmon, is looked for only where the plasmon lies under 5 eV.", "At 633 nm, depending on the polarisation, it reflects 54% across c and 56% along c, a contrast of 2 points.", "The absorption of a small sphere of it in water has no strong, clear peak between 0.5 and 5 eV, but rises to 31 μm² per μm³ by 5 eV. The sphere's plasmon needs ε₁ near −3.5 and a small ε₂.", "From 2.85 eV to 3.48 eV, ε₁ is negative for one polarisation and positive for another, and that is the widest of several such stretches. But to count as hyperbolic it has to be larger in size than ε₂ in both, and no such range is 0.05 eV wide. Within that stretch it comes nearest at 3.28 eV, where ε is 2.4 + 24i across c and −4.5 + 21i along c.", "The remaining notes are on the crystal's structure and ground state.", "Learned potentials relaxed some other structures of this formula and put them higher, and DFT didn't calculate them, so one may still be lower."]}, "run_times": {"this_property": ["r²SCAN single point with independent-particle optics (4 atoms, 980 k-points, 245-point k-mesh for the optics, 67 bands, k·p interpolation between the k-points): 37 s on 4 vCPUs (AMD EPYC)."]}}